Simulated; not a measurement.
{"formula": "FeGa2F9", "space_group": "P-3m1", "property": "band gap", "method": {"name": "HSE06, without phonons or spin–orbit coupling", "program": "dft", "known_error": "In our tests on 44 magnetic insulators of 3d metals, HSE06 missed the measured gap, mostly an edge of absorption, by 0.7 eV on average, and was usually too wide."}, "notes": ["Whether the gap is direct is judged in the zone of the magnetic cell, which is twice as large as the crystal's primitive cell and folds its bands.", "Excitations within a partly filled d shell can absorb light far below this gap.", "The remaining notes are on the crystal's structure and ground state.", "r²SCAN+U can choose the wrong magnetic order, or give one to a crystal that really has none."], "structure": {"cell": {"a": 5.366, "c": 6.575}, "sites": [["Fe", "1a", 0, 0, 0], ["Ga", "2d", "1/3", "2/3", 0.3366], ["F", "3f", 0.5, 0, 0.5], ["F", "6i", 0.1688, 0.8312, 0.1704]], "relaxed_in": "r²SCAN+U (U = 2.5 eV on Fe)", "starting_structure": "a calculated one, made by putting other elements into a structure from the Materials Project or the Crystallography Open Database and relaxing it with the learned potential PET-OMat"}, "values": {"band_gap_eV": 5.36, "gap_type": "direct", "least_direct_gap_eV": 5.36, "sizes_of_the_largest_moments_within_atomic_spheres_μB": {"Fe": 4.15}}, "ground_state": {"method": "r²SCAN+U", "program": "dft", "energy_above_hull_meV_per_atom": 28, "band_gap_eV": 4.03, "magnetic_order": "antiferromagnetic"}, "run_times": {"this_property": ["HSE06 single point with band energies (24 atoms, 24 k-points, bands at 5 k-points, spin-polarised): 93 s on 16 vCPUs (Intel Xeon)."]}}